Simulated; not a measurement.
{"formula": "K2MnU2Se6", "space_group": "C2/m", "property": "electric field gradients and quadrupole couplings", "method": {"name": "r²SCAN+rVV10", "program": "dft", "known_error": "In our tests on 74 crystals, none a known magnet or with a U, 83 quadrupole couplings lay typically 10% from the measured ones, but small ones can be far off, and in four salts with nearly degenerate d orbitals Fe's Mössbauer splittings were mostly 1.6 to 3 times too large."}, "notes": ["The gradients are for atoms at rest. Vzz is the tensor's principal value of largest size. A coupling is the size of eQVzz/h, for the isotope's tabulated quadrupole moment Q (Stone, IAEA, INDC(NDS)-0833, 2021). A site's number counts its element's sites in the structure's order.", "Spin–orbit coupling is left out, which can move the gradients at and beside U. In our tests it moved some heavy elements' by next to nothing, and Bi's in Bi₂Se₃ by over half.", "The gradients are those of the magnetic state, whose order, uneven filling of the orbitals or slight distortion can give a site a gradient or an asymmetry that the structure's symmetry forbids. Where it makes a site's atoms differ, the largest is given. An NQR line leaves out the hyperfine field of that order, which would split it.", "The remaining notes are on the crystal's structure and ground state.", "A partly filled 5f shell has several states in r²SCAN, and a calculation can end in one that is up to 0.1 eV per atom above the lowest, with another gap and another ranking of the magnetic orders.", "The ground state's moments on uranium are the spins alone, without the orbital moments that spin–orbit coupling brings. The real moments on uranium, and their order, may be quite different, or they may vanish.", "r²SCAN puts the filled 5f levels of uranium too high and the empty ones too low, which can close a gap, and then makes its magnetic order unreliable.", "Without a U, r²SCAN+rVV10 can turn an insulating sulfide or selenide with moments into a metal, as r²SCAN did GaV₄S₈ in our tests, though most such metals had no gap in HSE06 either.", "r²SCAN+rVV10 can give a metal moments that are too large, or that the real one lacks, and can choose the wrong order."], "caution": "Some of these results are doubtful; see the notes after them.", "values": {"sites": {"K": {"Vzz_1e21_V_per_m2": -1.58, "asymmetry": 0.04, "isotope": "39K", "quadrupole_coupling_size_MHz": 2.31, "highest_NQR_line_MHz": 1.15}, "Mn": {"Vzz_1e21_V_per_m2": -1.08, "asymmetry": 0.91, "Vzz_axis": "at 13° to its shortest bond (to Se)", "isotope": "55Mn", "quadrupole_coupling_size_MHz": 8.62, "highest_NQR_line_MHz": 2.32}, "U": {"Vzz_1e21_V_per_m2": null}, "Se1": {"Vzz_1e21_V_per_m2": 5.87, "asymmetry": 0.05}, "Se2": {"Vzz_1e21_V_per_m2": 5.89, "asymmetry": 0.23}}}, "structure": {"cell": {"a": 7.065, "b": 12.218, "c": 8.044, "beta": 106.96}, "sites": [["K", "4g", 0, 0.1659, 0], ["Mn", "2c", 0, 0, 0.5], ["U", "4h", 0, 0.3337, 0.5], ["Se", "4i", 0.2582, 0, 0.3017], ["Se", "8j", 0.2316, 0.1646, 0.7019]], "relaxed_in": "r²SCAN+rVV10", "starting_structure": "a calculated one from the Alexandria database"}, "ground_state": {"method": "r²SCAN+rVV10", "program": "dft", "energy_above_hull_meV_per_atom": 31, "magnetic_order": "ferromagnetic", "kind_of_order_is_decided_in_this_method": false}, "notes_on_the_results": {"notes": ["In 10²¹ V/m², Vzz comes out as +6.66 (asymmetry 0.15) at U. That isn't given as a value, since the f shell may be partly filled, and this calculation can't be relied on for which of its orbitals are filled.", "By Löwdin's projections, Mn's d orbitals hold 5.32 electrons, and dxy + dx²−y² − (dxz + dyz)/2 − dz² is −0.02, with z along the axis of Vzz. These counts move charge from anions to cations, so they compare only between sites with like neighbours, and to about 0.03 electron. A positive imbalance makes Vzz more positive, but uneven p orbitals, which aren't counted, often outweigh it.", "At K, Se1 and Se2, a coarser mesh of k-points may change the gradient by up to a quarter, or by 0.04 × 10²¹ V/m² where it is small.", "Where the asymmetry is near 1, Vzz's sign and axis say little.", "The remaining notes are on the crystal's structure and ground state.", "The magnetic order is undecided, since the lowest states are too close to rank with confidence."]}, "run_times": {"this_property": ["r²SCAN+rVV10 single point with electric field gradients, 2 runs (11 atoms, spin-polarised): 95 s (294 k-points) and 2.2 min (648 k-points) on 16 vCPUs.", "r²SCAN+rVV10 single point (11 atoms, 288 k-points, spin-polarised): 3.4 min on 16 vCPUs (Intel Xeon).", "Together these used 1.9 vCPU-hours."]}}